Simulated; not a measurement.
{"formula": "CaLa2MoO6", "space_group": "P2_1/c", "property": "surface energy and band edges", "of": {"face": "(0 1 0)", "termination": "O, with O at 0.19 Å and LaO at 1.00 Å beneath it as cut"}, "method": {"name": "r²SCAN+U (U = 2.7 eV on Mo) on a slab, with HSE06 for the band edges that are marked so", "program": "dft", "known_error": "Magnets with a gap are untested, and on ten faces of other crystals ionisation energies were on average 0.8 eV too low in r²SCAN and 0.4 eV off in HSE06, and up to 1.7 and 1.1 too low. No slab in those tests had a U."}, "notes": ["The slab was started in the crystal's magnetic order, and no other was tried at the face.", "The moments are sizes, for each element's outermost atoms, however deep those lie. Each is within a sphere whose radius is about 0.4 of its atom's shortest bond, so a change in that bond at the face changes the value by that alone.", "The cut breaks 12.7 La–O (2.52 to 2.73 Å), 4.2 Ca–O (2.26 Å) and 4.2 Mo–O (2.04 Å) bonds per nm², for the two new faces together.", "The slab is bare and stoichiometric. A learned potential (PET-OMat) chose its cut and starting positions, from which r²SCAN+U relaxed it, with its middle held. A reconstruction may have been missed.", "The remaining notes are on the crystal's structure and ground state.", "The gap in r²SCAN+U may be too narrow, but a U on Mo or W can also open a gap in a crystal that is really a metal.", "r²SCAN+U can choose the wrong magnetic order, or give one to a crystal that really has none."], "caution": "Some of these results are doubtful; see the notes after them.", "structure": {"cell": {"a": 5.756, "b": 5.966, "c": 10.032, "beta": 125.34}, "sites": [["Ca", "2a", 0, 0, 0], ["La", "4e", 0.2649, 0.0548, 0.7468], ["Mo", "2d", 0.5, 0, 0.5], ["O", "4e", 0.1531, 0.044, 0.2675], ["O", "4e", 0.2628, 0.6866, 0.0585], ["O", "4e", 0.386, 0.2179, 0.0636]], "relaxed_in": "r²SCAN+U (U = 2.7 eV on Mo)", "starting_structure": "a calculated one from the Alexandria database", "slab": {"atoms": 80, "thickness_A": 23.9, "surface_cell": {"a": 5.76, "b": 8.18, "gamma": 90.3}}}, "values": {"surface_energy_J_per_m2": 1.09, "ionisation_energy_eV": 4.19, "electron_affinity_eV": 2.51, "ionisation_energy_hse06_eV": 4.12, "electron_affinity_hse06_eV": 2.21, "gap_at_face_eV": 1.68, "tensile_surface_stress_averaged_over_directions_N_per_m": 0.4, "outer_atoms_move_out_from_slab_middle_A": {"O": -0.42}, "moment_within_spheres_of_topmost_atoms_μB": {"Mo": 0.99}, "their_moment_within_spheres_in_the_crystal_μB": {"Mo": 1.1}}, "ground_state": {"method": "r²SCAN+U", "program": "dft", "energy_above_hull_meV_per_atom": 1, "magnetic_order": "antiferromagnetic"}, "notes_on_the_results": {"notes": ["In HSE06 the crystal and the slab may have their open shells in different states, so its band edges are less sure.", "In the slab's middle, the orbitals that have a U started from the crystal's own filling. Near its faces they went on from a thinner slab's, which had started from that too. The free atoms were slightly shaken. Some or all of the outer Mo ions ended in another filling than the crystal's. The outer ions' other fillings weren't searched, and one may lie lower."]}, "run_times": {"this_property": ["The learned potential PET-OMat, first guess at the structure, which DFT may not use (40 atoms): 12 s on 4 vCPUs (AMD EPYC).", "The learned potential PET-OMat, screening and relaxations of candidate slabs, 5 runs: from 83 s (at most 96 atoms, 1 face) to 14 min (at most 200 atoms, 10 faces) on 16 vCPUs (AMD EPYC), summing to 25 min.", "r²SCAN+U relaxation in a fixed cell, 9 runs (spin-polarised): from 88 s (40 atoms, 36 k-points, 6 steps) to 29 min (120 atoms, 6 k-points, cell with vacuum, 14 steps) on 16 vCPUs, summing to 64 min.", "r²SCAN+U single point, 13 runs (spin-polarised): from 16 s (40 atoms, 24 k-points) to 15 min (120 atoms, 8 k-points, cell with vacuum) on 16 vCPUs, summing to 37 min.", "r²SCAN+U single point with band energies, 4 runs (spin-polarised): from 17 s (40 atoms, 12 k-points, bands at 1 k-point) to 21 min (120 atoms, 6 k-points, bands at 17 k-points, cell with vacuum) on 16 vCPUs, summing to 55 min.", "HSE06 single point with band energies, 2 runs (40 atoms, 12 k-points, bands at 3 k-points, spin-polarised): 2.0 to 2.1 min each on 32 vCPUs (Intel Xeon).", "PBEsol+U single point, 2 runs (40 atoms, 4 k-points, spin-polarised): 22 to 27 s each on 4 vCPUs (AMD EPYC).", "PBEsol+U search for the lowest filling of the orbitals (40 atoms, 4 k-points, spin-polarised, light settings): 4.0 min on 4 vCPUs (AMD EPYC).", "HSE06 single point (40 atoms, 6 k-points, spin-polarised, cell with vacuum): 93 min on 16 vCPUs (Intel Xeon).", "HSE06 single point, 2 runs (80 atoms, spin-polarised, cell with vacuum): 4.0 h (6 k-points) and 4.3 h (4 k-points) on 32 vCPUs (Intel Xeon).", "Together these used 339 vCPU-hours.", "These runs were for 3 cuts of its faces together."]}}